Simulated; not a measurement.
{"property": "binding energies and charge levels of a defect pair", "host": "α-Al₂O₃", "formula": "Al2O3", "space_group": "R-3c", "defect": "Ge on a site of Al next to Zn on a site of Al", "symbol": "Ge_Al–Zn_Al", "method": "The defects' values and the gaps are calculated by DFT, and not measured. The main ones are the hybrid HSE06's, with PBE0's and r²SCAN's beside them where those were obtained. The program is the DFT code, a plane-wave PAW code, at 420 eV, with one mean-value k-point in each supercell. In every functional the cell is held at r²SCAN's lattice, and the host's sites and the distances between them are r²SCAN's. At each charge r²SCAN relaxed many starts in the small cell (sites, bonds made or broken, spins and random moves), and the best of those in the main cell. HSE06 then relaxed the best few at the charges that might be stable, with further starts where a carrier might settle on one atom. PBE0, whose gap is wider, relaxed HSE06's lowest states again. Charged cells have Kumagai and Oba's correction (Phys. Rev. B 89, 195205), by our own code, with the static permittivity. Band edges are the perfect crystal's in the same functional, a hybrid's from a coarse mesh plus r²SCAN's change to a fine one, and they aren't shifted to the measured gap. As a check of the size, r²SCAN's lowest structures were relaxed again in the large cell. There is no spin–orbit coupling, dispersion term or vibrational energy. Each run's spin is collinear and fixed. Open shells with no net spin were tried only on dangling bonds in a covalent crystal, or where some moments had turned over by themselves. Holes on separate anions were mostly tried only with parallel spins, so their net spin is undecided.", "known_error": "Against 60 measured levels of pairs, most of them in Si and none a deep one in an oxide, this method's HSE06 missed by 0.09 eV on average and by at most 0.42, so close levels or spins may be in the wrong order, and 14 of the 60 came out metastable or at or beyond a band's edge. Against 18 measured binding energies HSE06 missed by 0.21 eV on average and by at most 0.74, nearly always binding too strongly. Other functionals' values weren't checked against measurements. Levels in wide-gap oxides and nitrides are probably less sure, since they move with the share of exact exchange. The large cell moved about 95% of r²SCAN's levels and bindings by 0.09 eV or less, though it tends to move a layered host's further. Searching 61 defects again, with three times the random moves, found a lower state in HSE06 for 5 of them, by 0.2 to 0.5 eV, and at 7 of 183 stable charges.", "definitions": "The two parts are nearest neighbours of their kinds of site, and an interstitial lies beside its partner or on an atom beside it. A binding energy is the separate parts' energy less the pair's, so it's positive where they attract. At a fixed charge the parts share it in the cheapest way that their counted states allow, which may leave a hole (h⁺) or an electron (e⁻) to the crystal. At a given Fermi level each has its own stable charge, and electrons come and go at that level. A neutral defect is the lowest of its neutral state and its charged ones with their carriers given to the crystal, at the band's edge or self-trapped. Each charge has the lowest sites, shape and spin that were found for it, so a level may join states on unlike sites. Levels are thermodynamic. Stable charges, structures and unlabelled values are HSE06's. A level at or just beyond an edge is of a localised state, and may lie inside the real gap, above all where HSE06's is too narrow. Another functional's values are for the same charges, from its own valence band, and may lie outside its own gap. They're left out where no such state was obtained in it, or its lowest isn't counted. A state isn't counted if a carrier has over 30% of its weight spread on the far half of the atoms, so shallow, hydrogen-like levels are missing, and such a donor or acceptor shows as charged across the gap. Nor is one in which the host breaks down at an extreme charge, by joining its anions with more holes than the parts bring or by further atoms leaving their sites, though most that have a milder charge's shape do count, as do most pairs with v_O at +2. Such states weren't searched in full. A state's energy is its cell's less the perfect cell's, with its electrons exchanged at the valence band's top and no reservoir for its atoms. Its nearest atoms are in Å from its middle. An atom's moment is the spin in its share of the cell, which can be a neighbour's dangling bond's. A small v is a vacancy.", "notes_with_values_in_HSE06_unless_they_name_another_method": ["Some of these results are doubtful; see the notes after them."], "band_gap_eV": {"HSE06": 8.11, "PBE0": 8.86, "r2SCAN": 7.14}, "binding_energies": {"at_fixed_charge": [{"reaction": "Ge_Al(+1) + Zn_Al(+1) → Ge_Al–Zn_Al(+2)", "binding_eV": {"HSE06": -0.36, "PBE0": -0.36, "r2SCAN": -0.35, "r2SCAN_in_the_large_cell": -0.32}}, {"reaction": "Ge_Al(+1) + Zn_Al(0) → Ge_Al–Zn_Al(+1)", "binding_eV": {"HSE06": 0.1, "PBE0": 0.1, "r2SCAN": 0.11, "r2SCAN_in_the_large_cell": 0.12}}, {"reaction": "Ge_Al(+1) + Zn_Al(-1) → Ge_Al–Zn_Al(0)", "binding_eV": {"HSE06": 0.68, "PBE0": 0.68, "r2SCAN": 0.69, "r2SCAN_in_the_large_cell": 0.69}}, {"reaction": "Ge_Al(-1) + Zn_Al(-1) → Ge_Al–Zn_Al(-2)", "binding_eV": {"HSE06": -0.37, "PBE0": -0.37, "r2SCAN": -0.37, "r2SCAN_in_the_large_cell": -0.37}}, {"reaction": "Ge_Al(-3) + Zn_Al(-1) → Ge_Al–Zn_Al(-4)", "binding_eV": {"HSE06": -0.94, "PBE0": -0.92, "r2SCAN": -0.93, "r2SCAN_in_the_large_cell": -0.92}}], "by_fermi_level_in_HSE06": [{"fermi_level": "the valence band's top", "reaction": "Ge_Al(+1) + Zn_Al(+1) → Ge_Al–Zn_Al(+2)", "binding_eV": {"HSE06": -0.36}}, {"fermi_level": "mid-gap", "reaction": "Ge_Al(+1) + Zn_Al(-1) → Ge_Al–Zn_Al(0)", "binding_eV": {"HSE06": 0.68}}, {"fermi_level": "the conduction band's bottom", "reaction": "Ge_Al(-3) + Zn_Al(-1) → Ge_Al–Zn_Al(-4)", "binding_eV": {"HSE06": -0.94}}], "between_neutral_defects_in_HSE06": {"binding_eV": {"HSE06": 5.6}, "with_their_carriers_in_the_crystal": []}, "further_apart_in_r2SCAN": {"charge": 0, "about": "Some pairings beyond nearest neighbours, on the nearest pair's kinds of site, each relaxed once at its spin, with no search. A negative energy means that it's bound more strongly.", "pairings": [{"sites_apart_Å": 3.85, "energy_above_the_nearest_pair_eV": {"r2SCAN": 0.35}}]}}, "stable_charges_in_HSE06": [2, 1, 0, -2, -4], "charge_transition_levels": [{"transition": "(+2/+1)", "above_valence_band_eV": {"HSE06": 0.1, "PBE0": 0.46, "r2SCAN": -0.22, "r2SCAN_in_the_large_cell": -0.19}, "below_conduction_band_in_HSE06_eV": 8.01}, {"transition": "(+1/0)", "above_valence_band_eV": {"HSE06": 0.44, "PBE0": 0.8, "r2SCAN": 0.19, "r2SCAN_in_the_large_cell": 0.19}, "below_conduction_band_in_HSE06_eV": 7.67}, {"transition": "(0/-2)", "above_valence_band_eV": {"HSE06": 6.13, "PBE0": 6.51, "r2SCAN": 5.34, "r2SCAN_in_the_large_cell": 5.34}, "below_conduction_band_in_HSE06_eV": 1.98}, {"transition": "(-2/-4)", "above_valence_band_eV": {"HSE06": 8.07, "PBE0": 8.45, "r2SCAN": 7.31, "r2SCAN_in_the_large_cell": 7.29}, "below_conduction_band_in_HSE06_eV": 0.03}], "levels_of_metastable_charges_between": [{"transition": "(0/-1)", "above_valence_band_eV": {"HSE06": 6.54, "r2SCAN": 5.71}, "below_conduction_band_in_HSE06_eV": 1.57}, {"transition": "(-1/-2)", "above_valence_band_eV": {"HSE06": 5.72, "r2SCAN": 4.98}, "below_conduction_band_in_HSE06_eV": 2.39}, {"transition": "(-2/-3)", "above_valence_band_eV": {"HSE06": 8.08, "PBE0": 8.46, "r2SCAN": 7.26, "r2SCAN_in_the_large_cell": 7.26}, "below_conduction_band_in_HSE06_eV": 0.03}, {"transition": "(-3/-4)", "above_valence_band_eV": {"HSE06": 8.07, "PBE0": 8.44, "r2SCAN": 7.37, "r2SCAN_in_the_large_cell": 7.32}, "below_conduction_band_in_HSE06_eV": 0.04}], "parts_alone": {"Ge_Al": {"stable_charges_in_HSE06": [1, -1, -3], "charge_transition_levels": [{"transition": "(+1/-1)", "above_valence_band_eV": {"HSE06": 5.6, "PBE0": 5.98, "r2SCAN": 4.81, "r2SCAN_in_the_large_cell": 4.81}, "below_conduction_band_in_HSE06_eV": 2.51}, {"transition": "(-1/-3)", "above_valence_band_eV": {"HSE06": 7.79, "PBE0": 8.18, "r2SCAN": 7.04, "r2SCAN_in_the_large_cell": 7.02}, "below_conduction_band_in_HSE06_eV": 0.31}], "levels_of_metastable_charges_between": [{"transition": "(+1/0)", "above_valence_band_eV": {"HSE06": 5.94, "PBE0": 6.32, "r2SCAN": 5.1, "r2SCAN_in_the_large_cell": 5.09}, "below_conduction_band_in_HSE06_eV": 2.17}, {"transition": "(0/-1)", "above_valence_band_eV": {"HSE06": 5.26, "PBE0": 5.64, "r2SCAN": 4.53, "r2SCAN_in_the_large_cell": 4.52}, "below_conduction_band_in_HSE06_eV": 2.84}, {"transition": "(-1/-2)", "above_valence_band_eV": {"HSE06": 7.81, "PBE0": 8.19, "r2SCAN": 6.99, "r2SCAN_in_the_large_cell": 6.98}, "below_conduction_band_in_HSE06_eV": 0.3}, {"transition": "(-2/-3)", "above_valence_band_eV": {"HSE06": 7.78, "PBE0": 8.16, "r2SCAN": 7.09, "r2SCAN_in_the_large_cell": 7.06}, "below_conduction_band_in_HSE06_eV": 0.33}]}, "Zn_Al": {"stable_charges_in_HSE06": [1, 0, -1], "charge_transition_levels": [{"transition": "(+1/0)", "above_valence_band_eV": {"HSE06": 0.56, "PBE0": 0.92, "r2SCAN": 0.24, "r2SCAN_in_the_large_cell": 0.25}, "below_conduction_band_in_HSE06_eV": 7.55}, {"transition": "(0/-1)", "above_valence_band_eV": {"HSE06": 1.02, "PBE0": 1.38, "r2SCAN": 0.76, "r2SCAN_in_the_large_cell": 0.77}, "below_conduction_band_in_HSE06_eV": 7.09}]}}, "states": [{"method": "HSE06", "charge": 2, "stable_for_fermi_levels_eV": [0.0, 0.1], "net_spin_μB": 2, "structure": "One Ge lies on a 6-fold site of Al, with 6 O at 1.83 to 1.96 Å. One Zn lies on a 6-fold site of Al, with 6 O at 1.92 to 2.08 Å. Those two atoms are 3.54 Å apart. Its largest moments, in μB, are 0.47 on O, 0.27 on O, 0.23 on O, 0.22 on O, 0.20 on O and 0.17 on Zn.", "energy_eV": {"HSE06": -6531.341}, "of_which_Kumagai_Oba_correction_eV": 0.809, "nearest_atoms": ["Ge 0.00 -1.38 -1.11", "Zn 0.00 1.38 1.11", "O -0.77 0.08 -0.32", "O -0.90 -2.74 -0.26", "O 1.64 -1.45 -0.26", "O -1.73 1.27 1.93", "O 0.97 -0.05 1.93", "O 0.74 -2.61 -2.40", "O -1.45 -1.39 -2.42", "O 0.72 -0.10 -2.41", "O 0.82 3.00 1.94", "O -0.71 2.68 -0.29", "O 1.49 1.36 -0.29"], "next_state_found": {"method": "HSE06", "higher_by_eV": {"HSE06": 0.08}, "net_spin_μB": 2, "structure": "One Ge lies on a 6-fold site of Al, with 6 O at 1.84 to 1.96 Å. One Zn lies on a 6-fold site of Al, with 6 O at 1.94 to 2.07 Å. Those two atoms are 2.71 Å apart. Its largest moments, in μB, are 0.36 on O, 0.36 on O, 0.36 on O, 0.16 on Zn, 0.10 on O and 0.10 on O."}}, {"method": "HSE06", "charge": 1, "stable_for_fermi_levels_eV": [0.1, 0.44], "net_spin_μB": 1, "structure": "One Ge lies on a 6-fold site of Al, with 6 O at 1.81 to 1.96 Å. One Zn lies on a 6-fold site of Al, with 6 O at 1.92 to 2.18 Å. Those two atoms are 3.61 Å apart. Its largest moments, in μB, are 0.21 on O, 0.21 on O, 0.17 on O, 0.15 on O and 0.13 on Zn.", "energy_eV": {"HSE06": -6531.242}, "of_which_Kumagai_Oba_correction_eV": 0.256, "nearest_atoms": ["Ge -0.01 -1.40 -1.14", "Zn 0.01 1.40 1.14", "O -0.79 0.05 -0.38", "O -0.91 -2.76 -0.30", "O 1.63 -1.48 -0.30", "O -1.75 1.24 1.89", "O 0.97 -0.09 1.90", "O 0.79 2.99 1.93", "O 0.74 -2.64 -2.44", "O 0.71 -0.13 -2.45", "O -1.46 -1.42 -2.46", "O -0.73 2.67 -0.32", "O 1.48 1.34 -0.33"], "next_state_found": {"method": "HSE06", "higher_by_eV": {"HSE06": 0.02}, "net_spin_μB": 1, "structure": "One Zn lies on a 6-fold site of Al, with 6 O at 1.92 to 2.17 Å. One Ge lies on a 6-fold site of Al, with 6 O at 1.86 to 1.94 Å. Those two atoms are 2.75 Å apart. Its largest moments, in μB, are 0.39 on O, 0.11 on Zn and 0.11 on O."}}, {"method": "HSE06", "charge": 0, "stable_for_fermi_levels_eV": [0.44, 6.13], "net_spin_μB": 0, "structure": "One Zn lies on a 6-fold site of Al, with 6 O at 1.91 to 2.26 Å. One Ge lies on a 6-fold site of Al, with 6 O at 1.89 to 1.90 Å. Those two atoms are 2.83 Å apart.", "energy_eV": {"HSE06": -6530.803}, "of_which_Kumagai_Oba_correction_eV": 0, "nearest_atoms": ["Zn 0.00 0.00 1.42", "Ge 0.00 0.00 -1.42", "O 1.64 0.10 -2.35", "O -0.91 1.37 -2.35", "O -0.73 -1.47 -2.35", "O 0.75 1.31 -0.27", "O 0.76 -1.31 -0.27", "O -1.51 0.00 -0.27", "O -1.01 -1.51 2.01", "O -0.80 1.63 2.01", "O 1.81 -0.12 2.01"], "next_state_found": {"method": "HSE06", "higher_by_eV": {"HSE06": 0.18}, "net_spin_μB": 0, "structure": "One Ge lies on a 6-fold site of Al, with 6 O at 1.81 to 2.00 Å. One Zn lies on a 6-fold site of Al, with 6 O at 1.91 to 2.23 Å. Those two atoms are 2.86 Å apart."}}, {"method": "HSE06", "charge": -1, "stable_for_fermi_levels_eV": null, "net_spin_μB": 1, "structure": "One Zn lies on a 6-fold site of Al, with 6 O at 1.93 to 2.22 Å. One Ge lies on a 6-fold site of Al, with 6 O at 1.99 to 2.07 Å. Those two atoms are 2.80 Å apart. Its largest moments, in μB, are 0.40 on Ge, 0.12 on O, 0.12 on O and 0.12 on O.", "energy_eV": {"HSE06": -6524.267}, "of_which_Kumagai_Oba_correction_eV": 0.075}, {"method": "HSE06", "charge": -2, "stable_for_fermi_levels_eV": [6.13, 8.07], "net_spin_μB": 0, "structure": "One Ge lies 0.30 Å from a 6-fold site of Al, with 6 O at 1.95 to 2.38 Å. One Zn lies on a 6-fold site of Al, with 6 O at 1.94 to 2.24 Å. Those two atoms are 3.36 Å apart.", "energy_eV": {"HSE06": -6518.549}, "of_which_Kumagai_Oba_correction_eV": 0.45, "nearest_atoms": ["Ge 0.00 -1.34 -1.01", "Zn 0.00 1.34 1.01", "O 0.82 2.95 1.73", "O -0.93 0.31 -0.53", "O -1.79 1.21 1.77", "O 1.05 -0.17 1.71", "O -1.09 -3.05 -0.42", "O 2.06 -1.55 -0.43", "O 1.55 1.30 -0.55", "O -0.70 2.75 -0.58", "O -1.51 -1.45 -2.71", "O 0.75 -0.05 -2.73", "O 0.84 -2.74 -2.75"], "next_state_found": {"method": "HSE06", "higher_by_eV": {"HSE06": 0.07}, "net_spin_μB": 0, "structure": "One Ge lies on a 6-fold site of Al, with 6 O at 1.97 to 2.40 Å. One Zn lies on a 6-fold site of Al, with 6 O at 1.92 to 2.25 Å. Those two atoms are 2.80 Å apart."}}, {"method": "HSE06", "charge": -3, "stable_for_fermi_levels_eV": null, "net_spin_μB": 1, "structure": "One Ge lies 0.78 Å from a 6-fold site of Al, with 3 O at 1.98 to 2.10 Å. One Zn lies on a 6-fold site of Al, with 6 O at 1.95 to 2.22 Å. Those two atoms are 3.09 Å apart. Its largest moments, in μB, are 0.54 on Ge.", "energy_eV": {"HSE06": -6510.473}, "of_which_Kumagai_Oba_correction_eV": 1.143}, {"method": "HSE06", "charge": -4, "stable_for_fermi_levels_eV": [8.07, 8.11], "net_spin_μB": 0, "structure": "One Zn lies on a 6-fold site of Al, with 6 O at 1.92 to 2.22 Å. One Ge lies 0.66 Å from a 6-fold site of Al, with 3 O at 2.00 to 2.12 Å and 1 Al at 2.40 Å. Those two atoms are 2.88 Å apart. Of the host's other atoms, these have drawn apart: O–Al from 1.97 to 2.62 Å, O–Al from 1.97 to 2.66 Å and O–Al from 1.97 to 2.68 Å.", "energy_eV": {"HSE06": -6502.403}, "of_which_Kumagai_Oba_correction_eV": 2.107, "nearest_atoms": ["Zn -1.19 0.67 0.45", "Ge 1.19 -0.67 -0.45", "O 0.49 1.20 -0.30", "O -1.93 -0.95 -0.32", "O -2.16 2.21 -0.30", "O 3.25 -0.77 -0.22", "O 0.07 -2.46 -0.22", "O -2.68 0.74 1.99", "O -0.58 -0.71 2.05", "O -0.37 2.02 2.01", "Al 1.19 -0.67 1.96"], "next_state_found": {"method": "HSE06", "higher_by_eV": {"HSE06": 0.26}, "net_spin_μB": 0, "structure": "One Ge lies 0.66 Å from a 6-fold site of Al, with 3 O at 2.03 to 2.11 Å and 1 Al at 2.40 Å. One Zn lies on a 6-fold site of Al, with 6 O at 1.85 to 2.39 Å. Those two atoms are 2.85 Å apart. Of the host's other atoms, these have drawn apart: O–Al from 1.97 to 2.65 Å, Al–O from 1.97 to 2.64 Å and Al–O from 1.97 to 2.65 Å."}}, {"method": "HSE06", "charge": -5, "stable_for_fermi_levels_eV": null, "net_spin_μB": 1, "structure": "One Ge lies 0.73 Å from a 6-fold site of Al, with 3 O at 1.98 to 2.40 Å, 2 Al at 2.35 to 2.52 Å and 1 Zn at 2.50 Å. One Zn lies on a 6-fold site of Al, with 6 O at 1.97 to 2.35 Å and 1 Ge at 2.50 Å. Those two atoms are 2.50 Å apart. Of the host's other atoms, these have drawn apart: O–Al from 1.97 to 2.68 Å, Al–O from 1.97 to 2.76 Å and Al–O from 1.97 to 2.78 Å. Its largest moments, in μB, are 0.39 on Ge and 0.15 on Zn.", "energy_eV": {"HSE06": -6493.376}, "of_which_Kumagai_Oba_correction_eV": 3.411}], "search": {"charges_tried": [-6, -5, -4, -3, -2, -1, 0, 1, 2], "r2SCAN_relaxations_in_the_small_cell": 436, "r2SCAN_relaxations_in_the_main_cell": 66, "HSE06_relaxations": 34}, "host_crystal": {"lattice": "relaxed in r²SCAN", "primitive_cell_Å": ["-4.7587 0.0000 0.0000", "2.3794 -4.1212 0.0000", "-2.3794 1.3737 4.3315"], "atoms_Å": ["Al -4.7587 0.0000 1.9243", "Al 0.0000 -2.7474 2.4072", "Al -2.3794 -1.3737 0.2415", "Al -2.3794 -1.3737 4.0901", "O -3.3008 0.0000 3.2487", "O -1.4579 -2.7474 1.0829", "O -3.1083 -2.8586 3.2487", "O -1.6504 0.1112 1.0829", "O -0.7289 -1.2626 3.2487", "O -4.0298 -1.4849 1.0829"], "static_permittivity_in_r2SCAN_xx_yy_zz": [9.3, 9.3, 11.3], "supercells": {"small": {"atoms": 80, "nearest_image_Å": 9.5}, "main": {"atoms": 190, "nearest_image_Å": 12.7, "matrix": [[-2, -3, -1], [0, 2, -1], [3, 0, -1]], "k_point": [0.23, -0.23, -0.25]}, "large": {"atoms": 380, "nearest_image_Å": 16.1}}}, "notes_on_the_results": {"notes_with_values_in_HSE06_unless_they_name_another_method": ["Ge_Al–Zn_Al(-4) has more electrons than such parts usually hold, near the conduction band, so some may be the host's own.", "Ge_Al–Zn_Al(-4) fits a point charge poorly, so its correction may be off by 0.2 eV, by a rough estimate.", "Ge_Al(-3) has more electrons than such parts usually hold, near the conduction band, so some may be the host's own."]}, "run_times": ["search of many r²SCAN relaxations, four at a time, in the small cell, 12 runs (80 atoms): 429 to 966 s each on 16 vCPUs (AMD EPYC).", "r²SCAN relaxation, in the main cell, 68 runs: 32 to 241 s each on 8 vCPUs (AMD EPYC, Intel Xeon).", "HSE06 band edges, in the primitive cell (10 atoms): 9 s on 32 vCPUs (AMD EPYC).", "r²SCAN band edges, in the primitive cell, 2 runs (10 atoms): 8 to 29 s each on 32 vCPUs (AMD EPYC).", "HSE06 relaxation, in the main cell, 35 runs: 5 to 20 s each on one H100.", "r²SCAN relaxation, in the large cell: 32 s on 32 vCPUs (AMD EPYC).", "r²SCAN relaxation, in the large cell, 6 runs: 5 to 8 s each on one H100.", "PBE0 relaxation, in the main cell, 7 runs: 5 to 11 s each on one H100.", "PBE0 band edges, in the primitive cell (10 atoms): 10 s on 32 vCPUs (AMD EPYC)."]}